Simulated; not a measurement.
{"formula": "PdHfTe2", "space_group": "P2_1/c", "property": "relaxed structure and formation energy", "method": {"name": "r²SCAN+rVV10", "program": "dft", "known_error": "On layered crystals in our tests, it missed measured formation enthalpies by 0.08 eV per atom and volumes by 1.9% on average. Its competing phases and elements may have used any of our builds. Put on one zero, their energies agreed within 0.13 meV per atom in nine of ten, but about one magnetic run in fifty ended in another state."}, "notes": ["A learned potential took the relaxation's first steps, and DFT finished it. No distortion of lower symmetry was looked for, except any that an order of spins or orbitals brings, so the crystal may be unstable against one.", "The values with spin–orbit coupling rest on a further run, with no atom moved. All the others leave it out. The states at the Fermi level that it has with the coupling are averaged over about 0.1 eV.", "The hull is built from a list of measured and predicted phases of these elements, in the same method. Most of those were relaxed by a learned potential and then loosely by DFT, which in a few left the potential's cell as it was.", "In our tests the cohesive energies of 22 transition metals missed by 0.4 eV per atom on average, and a compound carries its elements' errors in proportion.", "A label such as Te1 counts that element's sites, in the structure's order.", "The formation energy is relative to fcc Pd (ferromagnetic in r²SCAN+rVV10, unlike the real metal; the moments lower that metal by about 10 meV per Pd atom), hcp Hf and trigonal Te.", "Our list of phases has no other structure of this formula, so none was compared.", "Without spin–orbit coupling, a narrow gap in r²SCAN+rVV10 of a compound of Sb, Te, Hg or Tl can be too wide as well as too narrow.", "With spin–orbit coupling a gap in r²SCAN+rVV10 is usually too narrow, so it needn't be nearer the real one than the gap without."], "caution": "Some of these results are doubtful; see the notes after them.", "structure": {"cell": {"a": 8.308, "b": 6.847, "c": 8.462, "beta": 116.76}, "sites": [["Pd", "4e", 0.1068, 0.1583, 0.0632], ["Hf", "4e", 0.0269, 0.5356, 0.8095], ["Te", "4e", 0.2283, 0.732, 0.1595], ["Te", "4e", 0.3153, 0.2441, 0.4045]], "relaxed_in": "r²SCAN+rVV10", "before_relaxation": {"source": "a calculated one from the Alexandria database", "space_group": "P2_1/c", "cell": {"a": 8.705, "b": 6.893, "c": 8.516, "beta": 116.14}, "sites": [["Pd", "4e", 0.1031, 0.1589, 0.0605], ["Hf", "4e", 0.0257, 0.5348, 0.8095], ["Te", "4e", 0.2187, 0.7315, 0.1574], ["Te", "4e", 0.3023, 0.2418, 0.4001]]}}, "values": {"formation_energy_eV_per_atom": -0.801, "energy_above_hull_meV_per_atom": 42, "cohesive_energy_eV_per_atom": 4.84, "band_gap_eV": 0.14, "gap_is_direct": true, "least_direct_gap_eV": 0.14, "density_g_per_cm3": 8.35, "volume_Å3_per_atom": 26.86, "magnetic_order": "none", "formation_energy_with_spin_orbit_eV_per_atom": -0.795, "band_gap_with_spin_orbit_eV": 0.0, "states_at_fermi_level_with_spin_orbit_per_eV_per_atom": 0.03, "dimensions_of_bonding": 2, "is_polar": false, "nearest_neighbours_Å": {"Pd–Te": 2.67, "Pd–Hf": 2.79}, "neighbours": {"Pd": "4 Te (3 at 2.67 to 2.71 and 1 at 3.08 Å), 1 Pd at 2.70 Å and 4 Hf at 2.79 to 3.23 Å", "Hf": "4 Pd at 2.79 to 3.23 Å, 5 Te at 2.88 to 3.00 Å and 3 Hf (1 at 3.48 and 2 at 3.54 Å)", "Te1": "2 Pd at 2.67 and 3.08 Å and 3 Hf (1 at 2.90, 1 at 2.98 and 1 at 2.99 Å)", "Te2": "2 Pd at 2.68 and 2.71 Å and 2 Hf at 2.88 and 3.00 Å"}, "lowest_mixture_of_other_formulas": [{"formula": "HfTe2", "space_group": "P-3m1", "share_of_atoms": 0.625, "formation_energy_eV_per_atom": -0.981, "structure_is_from": "the Materials Project"}, {"formula": "Pd3Te2", "space_group": "R32", "share_of_atoms": 0.208, "formation_energy_eV_per_atom": -0.389, "structure_is_from": "OQMD"}, {"formula": "HfPd3", "space_group": "P6_3/mmc", "share_of_atoms": 0.167, "formation_energy_eV_per_atom": -0.893, "structure_is_from": "the Materials Project"}], "energy_above_that_mixture_meV_per_atom": 42}, "notes_on_the_results": {"notes": ["With a gap as narrow as this crystal's, r²SCAN+rVV10 can put the wrong valley lowest, as it does in Ge.", "Through its 4 Te, Pd shares edges with 1 Pd and 4 Hf, and corners with 2 Pd (Pd–Te–Pd 110°) and 2 Hf. Through its 5 Te, Hf shares edges with 4 Pd and 3 Hf, and corners with 2 Pd and 2 Hf (Hf–Te–Hf 119°).", "The strongest bonds, judged by their lengths, form layers, and the shortest contact between those is Te–Te at 3.93 Å.", "No moments survive from a start with parallel spins.", "The band gap is direct, at Γ.", "With spin–orbit coupling it has no gap, as the valence and conduction bands touch."]}, "run_times": {"relaxation_and_ground_state": ["The learned potential PET-MAD, first guess at the structure, which DFT may not use (16 atoms): 15 s on 4 vCPUs (AMD EPYC).", "r²SCAN+rVV10 single point (16 atoms, 24 k-points, spin-polarised): 8 s on 16 vCPUs (AMD EPYC).", "r²SCAN+rVV10 single point, 4 runs (16 atoms): from 18 s (36 k-points, light settings) to 62 s (128 k-points) on 4 vCPUs (Intel Xeon), summing to 2.3 min.", "r²SCAN+rVV10 relaxation, 2 runs (16 atoms, 90 k-points): 80 s (9 steps) and 2.1 min (2 steps) on 4 vCPUs.", "r²SCAN+rVV10 single point with band energies, 2 runs (16 atoms, 60 k-points): 46 s (bands at 11 k-points) and 2.2 min (bands at 86 k-points) on 4 vCPUs (Intel Xeon).", "r²SCAN+rVV10+SOC single point with band energies (16 atoms, 36 k-points, bands at 12 k-points): 5.2 min on 4 vCPUs (Intel Xeon Platinum 8259CL).", "r²SCAN+rVV10+SOC single point with density of states (16 atoms, 60 k-points, 480-point k-mesh for the density of states): 37 s on one H100 GPU.", "Together these used 59 vCPU-minutes and 37 s of an H100."]}}